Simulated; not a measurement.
{"formula": "RbTlCoBr4", "space_group": "P2_1/m", "property": "band gap", "method": {"name": "HSE06, without phonons or spin–orbit coupling, but for the values that name the coupling", "program": "dft", "known_error": "In our tests on 44 magnetic insulators of 3d metals, HSE06 missed the measured gap, mostly an edge of absorption, by 0.7 eV on average, and was usually too wide."}, "notes": ["Whether the gap is direct is judged in the zone of the magnetic cell, which is twice as large as the crystal's primitive cell and folds its bands.", "Excitations within a partly filled d shell can absorb light far below this gap.", "That is with the moments along c, and is only an estimate, since a magnet's band edges may be other states in the two methods.", "The remaining notes are on the crystal's structure and ground state.", "r²SCAN+U+rVV10 can choose the wrong magnetic order, or give one to a crystal that really has none."], "structure": {"cell": {"a": 7.079, "b": 7.313, "c": 9.435, "beta": 109.57}, "sites": [["Rb", "2e", 0.1992, 0.25, 0.035], ["Tl", "2e", 0.2938, 0.25, 0.5829], ["Co", "2e", 0.7995, 0.25, 0.2226], ["Br", "2e", 0.5746, 0.25, 0.3641], ["Br", "2e", 0.6417, 0.25, 0.951], ["Br", "4f", 0.0255, -0.0059, 0.291]], "relaxed_in": "r²SCAN+U+rVV10 (U = 2.3 eV on Co)", "starting_structure": "a calculated one from the Alexandria database"}, "values": {"band_gap_eV": 3.96, "gap_type": "indirect", "least_direct_gap_eV": 4.0, "band_gap_with_spin_orbit_eV": 3.91, "sizes_of_the_largest_moments_within_atomic_spheres_μB": {"Co": 2.59}}, "ground_state": {"method": "r²SCAN+U+rVV10", "program": "dft", "energy_above_hull_meV_per_atom": 8, "band_gap_eV": 3.09, "band_gap_with_spin_orbit_eV": 3.04, "magnetic_order": "antiferromagnetic"}, "notes_on_the_results": {"notes": ["The gap with spin–orbit coupling is HSE06's, less the 0.05 eV that the coupling takes from the gap in r²SCAN+U+rVV10 on this structure."]}, "run_times": {"this_property": ["HSE06 single point with band energies (28 atoms, 9 k-points, bands at 11 k-points, spin-polarised): 2.0 min on 32 vCPUs (Intel Xeon)."]}}